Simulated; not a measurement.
{"formula": "KFe(HSO4)(SO4)·2H2O", "space_group": "P1", "property": "effective masses", "method": {"name": "r²SCAN+U without spin–orbit coupling or phonons, as the bare bands' conductivity masses, averaged over each edge's carriers at 300 K", "program": "The DFT code and BoltzTraP2 26.3.1"}, "notes": ["A carrier's mass is the harmonic mean over directions.", "The distance to the next band is the least at one k-point, among the states within 0.1 eV of the edge.", "A density-of-states mass is that of one band with both spins which would hold as many carriers.", "The moments are held in their order, which a real crystal may have lost at 300 K. Another order, even of nearly the same energy, can halve or double a heavy mass.", "Values are capped at 50 mₑ. A heavier mass is only rough, and the interpolation's noise can make it far too light.", "These masses can depend strongly on the U, and with the same U two codes differed by a quarter in one of our tests. Real carriers in such a crystal may hop as small polarons, which are left out.", "Coordinates of k are in the reciprocal axes of the conventional cell.", "The remaining notes are on the crystal's structure and ground state.", "In our tests on oxides, the gap in r²SCAN with a U missed measured ones by 0.5 eV on average, and was about as often too wide as too narrow.", "r²SCAN+U can choose the wrong magnetic order, or give one to a crystal that really has none."], "caution": "Some of these results are doubtful; see the notes after them.", "values": {"electron_mass_mₑ": "over 50", "electron_masses_by_direction_mₑ": {"at 3° from b": "over 50", "at 19° from [10−1]": "over 50", "at 20° from [101]": "over 50"}, "electron_density_of_states_mass_mₑ": 17, "effective_density_of_conduction_states_at_300_K_per_cm3": 1.8e+21, "conduction_bottom_at": "Γ", "distance_to_the_next_conduction_band_of_its_spin_eV": 0.13, "distance_to_the_conduction_bottom_of_the_other_spin_eV": 0.51, "hole_mass_mₑ": 30, "hole_masses_by_direction_mₑ": {"along a": 10, "at 21° from b": "over 50", "at 20° from the normal to the ab plane": "over 50"}, "hole_density_of_states_mass_mₑ": 12, "effective_density_of_valence_states_at_300_K_per_cm3": 1.1e+21, "valence_top_at": "zone-boundary point k = (0.5, 0, −0.5)", "distance_to_the_next_valence_band_of_its_spin_eV": 1.95, "distance_to_the_valence_top_of_the_other_spin_eV": 1.34}, "structure": {"cell": {"a": 4.579, "b": 5.851, "c": 8.225, "alpha": 103.21, "beta": 99.07, "gamma": 96.22}, "sites": [["K", "1a", 0.0173, 0.0017, -0.0016], ["Fe", "1a", 0.9982, 0.0003, 0.5082], ["H", "1a", 0.0602, 0.654, 0.6771], ["H", "1a", 0.3814, 0.7184, 0.6406], ["H", "1a", 0.4909, 0.5264, 0.0174], ["H", "1a", 0.6068, 0.2682, 0.3861], ["H", "1a", 0.9131, 0.3367, 0.3345], ["S", "1a", 0.3794, 0.6762, 0.2626], ["S", "1a", 0.606, 0.316, 0.7503], ["O", "1a", 0.1957, 0.7786, 0.6534], ["O", "1a", 0.2033, 0.8713, 0.2956], ["O", "1a", 0.2065, 0.4419, 0.2319], ["O", "1a", 0.3531, 0.2811, 0.605], ["O", "1a", 0.4857, 0.6957, 0.0956], ["O", "1a", 0.4938, 0.2988, 0.9083], ["O", "1a", 0.6431, 0.7095, 0.3977], ["O", "1a", 0.7792, 0.5521, 0.7764], ["O", "1a", 0.791, 0.1241, 0.7137], ["O", "1a", 0.784, 0.207, 0.3554]], "relaxed_in": "r²SCAN+U (U = 2.5 eV on Fe)", "starting_structure": "a calculated one from the Materials Project"}, "ground_state": {"method": "r²SCAN+U", "program": "dft", "energy_above_hull_meV_per_atom": 2, "magnetic_order": "ferromagnetic", "kind_of_order_is_decided_in_this_method": false}, "notes_on_the_results": {"notes": ["Electrons, whose edge lies at Γ: 60 mₑ at 3° from b, 180 at 19° from [10−1] and 240 at 20° from [101], with a harmonic mean of 110. Their density-of-states mass, that of one band with both spins which would hold as many carriers as all their valleys do, is 17.2 mₑ. At the edge's own wavevector, the next band of its spin lies 0.21 eV higher. Among the states within 0.1 eV of the edge, that vertical distance falls to about 0.13 eV. The other spin's edge lies about 0.51 eV higher.", "Holes, whose edge lies at the zone-boundary point k = (0.5, 0, −0.5): 10.5 mₑ along a, 450 at 21° from b and 820 at 20° from the normal to the ab plane, with a harmonic mean of 30.4. Their density-of-states mass, that of one band with both spins which would hold as many carriers as all their valleys do, is 12.4 mₑ. At the edge's own wavevector, the next band of its spin lies 2.01 eV lower. Among the states within 0.1 eV of the edge, that vertical distance falls to about 1.95 eV. The other spin's edge lies about 1.34 eV lower.", "The remaining notes are on the crystal's structure and ground state.", "The magnetic order is undecided, since the lowest states are too close to rank with confidence.", "The gap depends on the order: in r²SCAN+U and on the same k-points, another state, with opposed spins and no net moment, has a gap that is 0.07 eV wider."], "on_the_method": {"known_error": "We have no test on magnets or on bands as narrow as its electrons' and holes', whose masses depend strongly on the functional and the U, and whose real carriers often hop as small polarons."}}, "run_times": {"this_property": ["r²SCAN+U single point with band energies, 4 runs (19 atoms, 192 k-points, spin-polarised): from 29 s (bands at 40 k-points) to 2.9 min (bands at 320 k-points) on 16 vCPUs, summing to 6.7 min.", "BoltzTraP2, band interpolation and Boltzmann transport (19 atoms, 3 bands, 133 irreducible k-points): 3 s on 4 vCPUs (Intel Xeon).", "Together these used 1.8 vCPU-hours."]}}